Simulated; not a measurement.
{"formula": "Ca6IrSb2", "space_group": "P-62m", "property": "altermagnetism and spin splitting", "method": {"name": "r²SCAN+rVV10", "program": "dft", "known_error": "Its classing of a given order agreed with a second analysis for all 137 antiferromagnets in our tests, so it is as sure as the calculated order and structure."}, "notes": ["The values leave out spin–orbit coupling.", "The remaining notes are on the crystal's structure and ground state.", "r²SCAN+rVV10 can give a metal moments that are too large, or that the real one lacks, and can choose the wrong order."], "values": {"is_altermagnet": false, "largest_spin_moment_within_a_sphere_μB": 0.27}, "structure": {"cell": {"a": 8.153, "c": 4.5}, "sites": [["Ca", "3f", 0.3981, 0, 0], ["Ca", "3g", 0.7601, 0, 0.5], ["Ir", "1a", 0, 0, 0], ["Sb", "2d", "1/3", "2/3", 0.5]], "relaxed_in": "r²SCAN+rVV10", "starting_structure": "a calculated one from the Alexandria database"}, "ground_state": {"method": "r²SCAN+rVV10", "program": "dft", "energy_above_hull_meV_per_atom": 31, "magnetic_order": "antiferromagnetic"}, "notes_on_the_results": {"notes": ["In the calculated order, spins are opposed in all of the Ir–Ir pairs at 4.50 Å. The real crystal's pattern can be another.", "It isn't an altermagnet, since a translation takes one spin's atoms to the other's, which makes the two spins' bands the same at every k-point. None of the orders that were searched is one.", "The remaining notes are on the crystal's structure and ground state.", "Spin–orbit coupling takes the ground state's density of states at the Fermi level from 0.42 to 0.32 per eV per atom."]}}